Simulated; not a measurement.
{"formula": "Y2Cu2O2TeSe", "space_group": "P4mm", "property": "dielectric response", "method": {"name": "r²SCAN perturbation theory, at 0 K", "program": "dft", "known_error": "In our tests against measurements, in r²SCAN, electronic permittivities over 5, in transition metals' compounds, were typically 16% too high (12 crystals), and static ones under 20 in those compounds were 13% off (10, mostly measured at room temperature)."}, "notes": ["Our six compounds of Cu had electronic permittivities 15 to 38% too high.", "The indices and the reflectance, at normal incidence, hold well below the gap and above the vibrations, and the polarisability is by Clausius and Mossotti's relation. A single permittivity is a mean over directions, and the single index and the reflectance follow from the mean electronic permittivity. The principal indices are listed lowest first, and the birefringence is their spread.", "Tensors have x along a and y in the plane of a and b, and a Born tensor is that of the atom at its site's listed position, with a row for each direction of the field. An element's sites are numbered in the structure's order.", "The listed frequencies are harmonic, at Γ and transverse, with each degenerate set given once. Stability away from Γ wasn't calculated.", "The static permittivity is for a cell that keeps its shape, so it leaves out any part from a piezoelectric strain.", "The values leave out spin–orbit coupling.", "The remaining notes are on the crystal's structure and ground state.", "r²SCAN puts Cu's and Ag's filled d levels too high, so such a compound's gap is typically 0.6 to 1.1 eV too narrow, and can close.", "With spin–orbit coupling a gap in r²SCAN is usually too narrow, so it needn't be nearer the real one than the gap without."], "caution": "Some of these results are doubtful; see the notes after them.", "structure": {"cell": {"a": 3.929, "c": 9.057}, "sites": [["Y", "1a", 0, 0, 0], ["Y", "1b", 0.5, 0.5, 0.241], ["Cu", "2c", 0.5, 0, 0.6492], ["O", "2c", 0.5, 0, 0.1207], ["Te", "1a", 0, 0, 0.4505], ["Se", "1b", 0.5, 0.5, 0.8176]], "relaxed_in": "r²SCAN", "starting_structure": "a calculated one from the Open Quantum Materials Database"}, "values": {"static_permittivity": 18.8, "electronic_permittivity": 7.51, "ionic_permittivity": 11.3, "refractive_index": 2.74, "principal_refractive_indices": [2.596, 2.809, 2.809], "birefringence": 0.213, "reflectance_below_the_gap": 0.216, "electronic_polarisability_Å3_per_formula_unit": 22.8, "static_permittivity_tensor": [[20.7, 0, 0], [0, 20.7, 0], [0, 0, 15.1]], "electronic_permittivity_tensor": [[7.89, 0, 0], [0, 7.89, 0], [0, 0, 6.74]], "born_charges_e": [{"site": "Y1", "mean": 4.58, "tensor": [[4.49, 0, 0], [0, 4.49, 0], [0, 0, 4.76]]}, {"site": "Y2", "mean": 4.43, "tensor": [[4.36, 0, 0], [0, 4.36, 0], [0, 0, 4.57]]}, {"site": "Cu", "mean": 0.83, "tensor": [[0.86, 0, 0], [0, 0.99, 0], [0, 0, 0.64]]}, {"site": "O", "mean": -3.19, "tensor": [[-2.96, 0, 0], [0, -3.03, 0], [0, 0, -3.57]]}, {"site": "Te", "mean": -2.04, "tensor": [[-2.21, 0, 0], [0, -2.21, 0], [0, 0, -1.7]]}, {"site": "Se", "mean": -2.26, "tensor": [[-2.5, 0, 0], [0, -2.5, 0], [0, 0, -1.78]]}], "infrared_active_frequencies_cm-1": [58, 61, 100, 105, 146, 149, 161, 170, 235, 361, 463, 509], "permittivity_that_each_adds": [1.52, 0.4, 0.76, 3.46, 0.47, 0.54, 0.01, 0.46, 0.0, 2.64, 1.03, 0.0], "other_optical_frequencies_cm-1": [103, 350], "highest_polar_longitudinal_frequency_cm-1": 563}, "ground_state": {"method": "r²SCAN", "program": "dft", "energy_above_hull_meV_per_atom": 67, "magnetic_order": "none"}, "notes_on_the_results": {"notes": ["The k-mesh may be coarse for the vibrations. It wasn't refined further, since a small error in their forces would change the static permittivity by under 4%.", "Of the 11.3 that the ions add to the mean permittivity, 3.46 comes from the vibration at 105 cm⁻¹ (kinetic energy 43% Te, 40% Cu and 10% Se), 2.64 from that at 361 cm⁻¹ (87% O and 13% Y) and 1.52 from that at 58 cm⁻¹ (45% Y and 39% Cu). The polar vibrations' mean frequency, weighted by what each adds and taken over inverse squares, is 104 cm⁻¹.", "The lowest optical vibration's kinetic energy is 45% Y and 39% Cu, and the highest one's 99% O."]}, "run_times": {"this_property": ["r²SCAN DFPT Γ-point phonons, permittivity and Born charges with their ground state (8 atoms, 100 k-points, further k-points of its own for the field's response): 30 s on 16 vCPUs (AMD EPYC)."]}}